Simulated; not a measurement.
{"formula": "Ca2CuSn6", "space_group": "Amm2", "property": "optical response and colour of a metal", "method": {"name": "r²SCAN", "program": "dft", "known_error": "In our tests on 21 metals, its reflectance near 633 nm missed the measured one by 4 percentage points in the median, but by 19 to 28 in copper, TiN and AuAl₂, and in an earlier test by 38 in VN."}, "notes": ["The spectrum is that of independent particles, without local fields or spin–orbit coupling. The free electrons' damping isn't calculated, but taken as 0.1 eV. The transitions between bands are smeared by 0.1 eV, and their lifetimes, which would smooth peaks and dips, are left out.", "A reflectance is a flat surface's at normal incidence, and the colour is that of its mirror reflection in daylight. They and ε are means over polarisations. The film is free-standing and has that mean ε, and the sunlight is AM1.5G. The sphere is far smaller than the wavelength, and a value for a range is a mean over photon energy.", "The lowest plasmon is taken as the first energy at which ε₁ rises through zero with an ε₂ under 2, or under 5 if that zero is sharp. The strongest peak of energy loss can lie far higher. Over 8 eV ε₁ often grazes zero, so the plasmon can be many eV wide, and another zero could have counted. Its energy hasn't been tested against measurement.", "The remaining notes are on the crystal's structure and ground state.", "r²SCAN puts grey tin, the reference for Sn, about 0.1 eV per atom too far below white tin, the metal (against the real difference in Mehl et al., arXiv:2010.07168). So a metal's formation energy can be about 0.1 eV too high for each Sn atom, as our fit to measured intermetallics also finds, with a wide scatter. That changes its energy above the hull only where elemental Sn is a competing phase."], "structure": {"cell": {"a": 4.482, "b": 4.432, "c": 23.971}, "sites": [["Ca", "2a", 0, 0, 0], ["Ca", "2a", 0, 0, 0.341], ["Cu", "2b", 0.5, 0, 0.5567], ["Sn", "2a", 0, 0, 0.6141], ["Sn", "2a", 0, 0, 0.7348], ["Sn", "2b", 0.5, 0, 0.1148], ["Sn", "2b", 0.5, 0, 0.2359], ["Sn", "2b", 0.5, 0, 0.4516], ["Sn", "2b", 0.5, 0, 0.8769]], "relaxed_in": "r²SCAN", "starting_structure": "a calculated one from the Alexandria database"}, "values": {"unscreened_plasma_energy_of_free_electrons_eV": 4.74, "least_unscreened_plasma_energy_over_polarisations_eV": 2.2, "polarisation_of_plasmon_and_onset": "along a", "lowest_plasmon_eV": 13.2, "interband_onset_eV": null, "reflectance_percent": {"450 nm": 61, "550 nm": 64, "633 nm": 67, "650 nm": 67}, "permittivity_at_633_nm": {"ε1": -6.4, "ε2": 23}, "interband_ε2": {"0.5 eV": 64, "0.75 eV": 39, "1 eV": 40, "1.25 eV": 33, "1.5 eV": 25, "2 eV": 22, "3 eV": 12, "5 eV": 6.4}, "plasmonic_quality_−ε1/ε2_at_633_nm": 0.28, "colour_CIELAB": {"L*": 84, "a*": 1, "b*": 3, "C*": 3}, "sunlight_absorbed_by_an_opaque_piece_percent": 33, "daylight_through_a_10_nm_film_percent": 21, "width_of_hyperbolic_range_eV": 0.0, "absorption_of_a_small_sphere_in_water_um2_per_um3": {"400 to 700 nm": 17, "700 to 1350 nm": 3.4}, "mean_interband_ε2_from_800_to_2500_nm": 39}, "ground_state": {"method": "r²SCAN", "program": "dft", "energy_above_hull_meV_per_atom": 39, "magnetic_order": "none"}, "notes_on_the_results": {"notes": ["The free electrons' plasma energy is 4.74 eV (5.8 along a, 5.4 along b and 2.2 along c). The plasmon is given for light polarised along a, where the crystal conducts best. With the transitions between bands, the lowest plasmon lies at 13.20 eV, where that polarisation's ε₁ rises through zero and ε₂, with the free electrons' part, is 0.28.", "For light polarised along a, the ε₂ of the transitions between bands is already over 1 at 0.3 eV, the lowest energy that is looked at, so no onset is given. A clear window, in which it stays under 1 just above the plasmon, is looked for only where the plasmon lies under 5 eV.", "At 633 nm, by axis, ε is −14 + 12i along a, −12 + 21i along b and 7.1 + 35i along c. Depending on the polarisation, it reflects 74% along a, 67% along b and 60% along c, a contrast of 14 points.", "The absorption of a small sphere of it in water has no strong, clear peak between 0.5 and 5 eV, but rises to 84 μm² per μm³ by 5 eV. The sphere's plasmon needs ε₁ near −3.5 and a small ε₂.", "From 0.47 eV to 2.17 eV, ε₁ is negative for one polarisation and positive for another. But to count as hyperbolic it has to be larger in size than ε₂ in both, and no such range is 0.05 eV wide. Within that stretch it comes nearest at 0.91 eV, where ε is −38 + 42i along a, −15 + 48i along b and 23 + 25i along c."]}, "run_times": {"this_property": ["r²SCAN single point with independent-particle optics (9 atoms, 240 k-points, 139 bands, k·p interpolation between the k-points): 2.8 min on 4 vCPUs (AMD EPYC)."]}}